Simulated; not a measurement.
{"formula": "Sc2SbSe", "space_group": "Pnma", "property": "relaxed structure and formation energy", "method": {"name": "r²SCAN", "program": "dft", "known_error": "On compounds other than oxides and halides in our tests, it missed measured formation enthalpies by 0.06 eV per atom and volumes by 1.6% on average. Its competing phases and elements may have used any of our builds. Put on one zero, their energies agreed within 0.13 meV per atom in nine of ten, but about one magnetic run in fifty ended in another state."}, "notes": ["A learned potential took the relaxation's first steps, and DFT finished it. No distortion of lower symmetry was looked for, except any that an order of spins or orbitals brings, so the crystal may be unstable against one.", "The values with spin–orbit coupling rest on a further run, with no atom moved. All the others leave it out.", "The hull is built from a list of measured and predicted phases of these elements, in the same method. Most of those were relaxed by a learned potential and then loosely by DFT, which in a few left the potential's cell as it was.", "In our tests the cohesive energies of 22 transition metals missed by 0.4 eV per atom on average, and a compound carries its elements' errors in proportion.", "The states at the Fermi level are averaged over about 0.1 eV.", "A label such as Sc1 counts that element's sites, in the structure's order.", "The formation energy is relative to hcp Sc (ferromagnetic in r²SCAN, unlike the real metal; the moments lower that metal by about 40 meV per Sc atom), rhombohedral Sb and trigonal Se."], "caution": "Some of these results are doubtful; see the notes after them.", "structure": {"cell": {"a": 6.841, "b": 4.03, "c": 13.578}, "sites": [["Sc", "4c", 0.1589, 0.25, 0.2434], ["Sc", "4c", 0.2594, 0.25, 0.5012], ["Sb", "4c", 0.0929, 0.25, 0.8557], ["Se", "4c", 0.4167, 0.25, 0.101]], "relaxed_in": "r²SCAN", "before_relaxation": {"source": "a guess, made by putting other elements into another crystal's structure, and relaxing or resizing it with learned potentials", "space_group": "Pnma", "cell": {"a": 6.865, "b": 4.011, "c": 13.571}, "sites": [["Sc", "4c", 0.1564, 0.25, 0.2413], ["Sc", "4c", 0.2657, 0.25, 0.5018], ["Sb", "4c", 0.0966, 0.25, 0.8553], ["Se", "4c", 0.4191, 0.25, 0.1008]]}}, "values": {"formation_energy_eV_per_atom": -1.494, "energy_above_hull_meV_per_atom": 0, "cohesive_energy_eV_per_atom": 4.78, "band_gap_eV": 0.0, "states_at_fermi_level_per_eV_per_atom": 0.43, "unenhanced_sommerfeld_coefficient_mJ_per_K2_per_mol_of_atoms": 1.01, "density_g_per_cm3": 5.16, "volume_Å3_per_atom": 23.39, "magnetic_order": "none", "formation_energy_with_spin_orbit_eV_per_atom": -1.493, "band_gap_with_spin_orbit_eV": 0.0, "states_at_fermi_level_with_spin_orbit_per_eV_per_atom": 0.43, "dimensions_of_bonding": 3, "is_polar": false, "nearest_neighbours_Å": {"Sc–Se": 2.62, "Sc–Sb": 2.97}, "neighbours": {"Sc1": "2 Se at 2.62 and 2.69 Å (176° apart), 4 Sb (2 at 2.97 and 2 at 3.04 Å) and 3 Sc (2 at 3.43 and 1 at 3.57 Å)", "Sc2": "3 Se (2 at 2.71 and 1 at 2.72 Å), 3 Sb at 3.00 Å and 1 Sc at 3.57 Å", "Sb": "7 Sc (2 at 2.97, 3 at 3.00 and 2 at 3.04 Å)", "Se": "5 Sc at 2.62 to 2.72 Å"}, "lowest_mixture_of_other_formulas": [{"formula": "Sc6Sb5Se", "space_group": "C2/m", "share_of_atoms": 0.6, "formation_energy_eV_per_atom": -1.242, "structure_is_from": "Alexandria"}, {"formula": "ScSe", "space_group": "P6_3/mmc", "share_of_atoms": 0.4, "formation_energy_eV_per_atom": -1.836, "structure_is_by_analogy": true}], "energy_above_that_mixture_meV_per_atom": -15}, "notes_on_the_results": {"notes": ["Through its 2 Se, Sc1 shares corners with 8 Sc (Sc–Se–Sc 80 to 163°). Through its 3 Se, Sc2 shares edges with 2 Sc, and corners with 8 Sc (Sc–Se–Sc 83 to 163°). That count leaves out Sb.", "The ScSe in the mixture lies 33 meV per atom below a measured form, which is in space group Fm-3m (COD 1537916).", "Learned potentials relaxed some other structures of this formula and put them higher, and DFT didn't calculate them, so one may still be lower. The nearest is in space group Pmmn, and is estimated to lie about 35 meV per atom higher.", "The relaxed crystal is itself among the listed phases, one built by analogy with a form of Sc₂SbS.", "No lower state came from starting with parallel or opposed spins."]}, "run_times": {"relaxation_and_ground_state": ["The learned potential PET-MAD, first guess at the structure, which DFT may not use (16 atoms): 10 s on 4 vCPUs (AMD EPYC).", "r²SCAN single point, 2 runs (16 atoms): 16 s (84 k-points, light settings) and 26 s (24 k-points, spin-polarised) on 4 vCPUs (AMD EPYC).", "r²SCAN single point, 9 runs (16 atoms): from 8 s to 21 s (both of those: 84 k-points, spin-polarised, light settings) on 16 vCPUs (AMD EPYC), summing to 2.2 min.", "r²SCAN relaxation (16 atoms, 96 k-points, 5 steps): 16 s on 16 vCPUs (AMD EPYC).", "r²SCAN single point with band energies (16 atoms, 112 k-points, bands at 130 k-points): 18 s on 16 vCPUs (AMD EPYC).", "r²SCAN single point with density of states (16 atoms, 64 k-points, 512-point k-mesh for the density of states): 18 s on 16 vCPUs (AMD EPYC).", "r²SCAN+SOC single point with density of states (16 atoms, 64 k-points, 512-point k-mesh for the density of states): 67 s on 16 vCPUs (AMD EPYC).", "Together these used 71 vCPU-minutes."]}}